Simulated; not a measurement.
{"formula": "BaV2O4(SeO3)2·H2O", "space_group": "P2_1/c", "property": "effective masses", "method": {"name": "r²SCAN without spin–orbit coupling or phonons, as the bare bands' conductivity masses, averaged over each edge's carriers at 300 K", "program": "The DFT code and BoltzTraP2 26.3.1", "known_error": "We have no test on bands as narrow as its holes', whose masses depend strongly on the functional, and whose real carriers often hop as small polarons, while in our tests the electrons' masses of 12 semiconductors were 8% off HSE06's."}, "notes": ["A carrier's mass is the harmonic mean over directions.", "The distance to the next band is the least at one k-point, among the states within 0.1 eV of the edge.", "Values are capped at 50 mₑ. A heavier mass is only rough, and the interpolation's noise can make it far too light.", "Coordinates of k are in the reciprocal axes of the conventional cell.", "The remaining notes are on the crystal's structure and ground state.", "The gap in r²SCAN is typically 20 to 30% too narrow, by our tests."], "structure": {"cell": {"a": 10.981, "b": 5.071, "c": 17.965, "beta": 91.75}, "sites": [["Ba", "4e", 0.1698, 0.2144, 0.4533], ["V", "4e", 0.0475, 0.2313, 0.1928], ["V", "4e", 0.4566, 0.2345, 0.8142], ["H", "4e", 0.4012, 0.1455, 0.0745], ["H", "4e", 0.4113, 0.0496, 0.5689], ["Se", "4e", 0.1563, 0.7609, 0.6081], ["Se", "4e", 0.2706, 0.7495, 0.8067], ["O", "4e", 0.0327, 0.5453, 0.6187], ["O", "4e", 0.0286, 0.5568, 0.2385], ["O", "4e", 0.0722, 0.0463, 0.5965], ["O", "4e", 0.1454, 0.6978, 0.8547], ["O", "4e", 0.1891, 0.1795, 0.2132], ["O", "4e", 0.1868, 0.7055, 0.5195], ["O", "4e", 0.3173, 0.0429, 0.8497], ["O", "4e", 0.365, 0.5289, 0.8543], ["O", "4e", 0.3663, 0.2005, 0.5499], ["O", "4e", 0.4423, 0.6934, 0.6209], ["O", "4e", 0.4791, 0.517, 0.2494]], "relaxed_in": "r²SCAN", "starting_structure": "a calculated one from the Materials Project"}, "values": {"electron_mass_mₑ": 1.8, "electron_masses_by_direction_mₑ": {"along b": 0.63, "along a": 25, "normal to the ab plane": "over 50"}, "electron_density_of_states_mass_mₑ": 4.1, "effective_density_of_conduction_states_at_300_K_per_cm3": 2.1e+20, "conduction_bottom_at": "zone-boundary point k = (0.5, 0, 0)", "distance_to_the_next_conduction_band_eV": 0.0, "hole_mass_mₑ": 11, "hole_masses_by_direction_mₑ": {"normal to the ab plane": 6.8, "along b": 8.7, "along a": 44}, "hole_density_of_states_mass_mₑ": 11, "effective_density_of_valence_states_at_300_K_per_cm3": 9.2e+20, "valence_top_at": "near k = (0, 0.43, 0)", "distance_to_the_next_valence_band_eV": 0.0}, "ground_state": {"method": "r²SCAN", "program": "dft", "energy_above_hull_meV_per_atom": 0, "magnetic_order": "none"}, "notes_on_the_results": {"notes": ["Electrons, whose edge lies at the zone-boundary point k = (0.5, 0, 0): 0.63 mₑ along b, 24.9 along a and 240 normal to the ab plane, with a harmonic mean of 1.84. Their density-of-states mass, with all bands and valleys, is 4.09 mₑ. At the edge's own wavevector, the next band lies 0.01 eV higher. Among the states within 0.1 eV of the edge, that vertical distance falls to zero."]}, "run_times": {"this_property": ["r²SCAN single point with band energies, 6 runs (72 atoms, 12 k-points): from 11 s (bands at 1 k-point) to 3.8 min (bands at 320 k-points) on 16 vCPUs (AMD EPYC), summing to 11 min.", "BoltzTraP2, band interpolation and Boltzmann transport (72 atoms, 17 bands, 397 irreducible k-points): 3 s on 4 vCPUs (Intel Xeon).", "Together these used 3.0 vCPU-hours."]}}